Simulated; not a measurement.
{"formula": "NbMn12", "space_group": "I-4m2", "property": "altermagnetism and spin splitting", "method": {"name": "r²SCAN", "program": "dft", "known_error": "Its classing of a given order agreed with a second analysis for all 137 antiferromagnets in our tests, so it is as sure as the calculated order and structure."}, "notes": ["The remaining notes are on the crystal's structure and ground state.", "A non-collinear magnetic order, of which none was calculated, may be lower.", "r²SCAN can give a metal moments that are too large, or that the real one lacks, and can choose the wrong order.", "r²SCAN's large moments on Mn made several metals' volumes over 5% too large in our tests."], "values": {"is_altermagnet": false, "largest_spin_moment_within_a_sphere_μB": 3.65, "best_other_order_less_best_altermagnet_meV_per_magnetic_atom": -8.0}, "structure": {"cell": {"a": 8.752, "c": 4.977}, "sites": [["Nb", "2a", 0, 0, 0], ["Mn", "8h", 0.2475, 0.7475, 0.25], ["Mn", "8i", 0.2121, 0, 0.5287], ["Mn", "8i", 0.346, 0, 0.036]], "relaxed_in": "r²SCAN", "starting_structure": "a calculated one from the Open Quantum Materials Database"}, "ground_state": {"method": "r²SCAN", "program": "dft", "energy_above_hull_meV_per_atom": 107, "magnetic_order": "antiferromagnetic"}, "notes_on_the_results": {"notes": ["In the calculated order, spins are opposed in all of the Mn1–Mn2 pairs at 2.46 Å and in all of the Mn1–Mn1 pairs at 2.49 Å. An element's sites are numbered as they come in the structure. The real crystal's pattern can be another.", "It isn't an altermagnet, since a translation takes one spin's atoms to the other's, which makes the two spins' bands the same at every k-point. Of the orders that were searched, the best altermagnet lies 8 meV per Mn higher. The two oppose about the same shares of the near pairs of spins, so a list of orders by those shares may show them as one.", "The remaining notes are on the crystal's structure and ground state.", "The crystal's relaxation began in space group I4/mmm with 13 atoms in the primitive cell, and didn't keep that symmetry."]}}